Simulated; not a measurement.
{"material": "amorphous Hf₀.₇Al₀.₃O₁.₈₅ on monolayer WSe₂", "family": "amorphous insulators on monolayer channels", "design": {"channel": "WSe2", "host": "Hf", "guest": "Al", "share": 0.3, "nitrogen": 0}, "what": "one cell of amorphous Hf₀.₇Al₀.₃O₁.₈₅", "formula": "Al12Hf28O74", "method": "Quenched from the melt with the learned potential PET-MAD, which also gave the vibrations, and relaxed with its cell in r²SCAN (our DFT code). The gap with vibrations is from one snapshot, so its difference from the gap at rest is noisy. A gap is at Γ. It passes over one filled level for every 20 anions, and up to as many empty ones that are spread over fewer than ten atoms. The optical permittivity is from r²SCAN in VASP.", "check_against_measurements": {"summary": "This method failed its check, against 20 barriers for holes by photoemission on MoS₂ and WS₂ of one or more layers. A change of insulator was 1.31 eV off (root mean square), where 0.5 was allowed and predicting no change gives 1.28. The values were 1.0 eV off, and the worst, one each of TiO₂ and ZnO, 2.5 eV. Three changes of channel on silica were 0.95 eV off, against 0.57. Six conduction edges by internal photoemission were from 0.4 eV too low to 1.4 eV too high. These figures are from before hydrogen was tethered to the anions in the melt. The channel's gap, which the barrier for electrons subtracts, is unchecked, as are the density, the permittivity and the bonds.", "properties": {}}, "caveats": ["By our own rule, a cell is partly crystallised if its cations' strongest Bragg peak is over half a perfect crystal's. Glassy ones have 0.15 to 0.4 of it, and some lie between.", "The hybrid's gaps of these glasses can miss those of real films by about 2 eV either way. Silica's is 9.9 eV against a measured 8.9 (Afanas'ev and Stesmans, 2000)."], "quench_ps": 14.4, "partly_crystallised": false, "density_g_cm3": 7.674, "optical_permittivity_zz": 3.782, "gap_ev": {"r2scan": 4.682, "hse06": 5.761, "dielectric_dependent_pbe0": 6.656, "dielectric_dependent_pbe0_with_vibrations": 6.256}, "cations": {"Al": {"anions_around": 4.583, "median_bond_angstrom": 1.798}, "Hf": {"anions_around": 6.679, "median_bond_angstrom": 2.116}}, "largest_force_left_ev_angstrom": 0.05, "structure_from_learned_potential": {"lattice_angstrom": [[11.215, 0.0, 0.0], [0.0, 11.215, 0.0], [0.0, 0.0, 11.215]], "sites_fractional": [["Al", 0.5991, 0.8543, 0.4771], ["O", 0.2151, 0.6864, 0.0263], ["O", 0.7892, 0.0358, 0.027], ["O", 0.6972, 0.4483, 0.3526], ["O", 0.881, 0.5404, 0.9325], ["O", 0.1523, 0.8997, 0.159], ["Al", 0.5684, 0.0589, 0.3143], ["Al", 0.0585, 0.9465, 0.3018], ["O", 0.009, 0.6465, 0.7351], ["Hf", 0.597, 0.9915, 0.0151], ["O", 0.7888, 0.4524, 0.1294], ["O", 0.3304, 0.1311, 0.5506], ["Hf", 0.3214, 0.1364, 0.9485], ["Hf", 0.8313, 0.7172, 0.7014], ["O", 0.4135, 0.087, 0.3097], ["O", 0.4936, 0.1442, 0.9962], ["O", 0.635, 0.4783, 0.7896], ["Hf", 0.3646, 0.7302, 0.4671], ["O", 0.9615, 0.5968, 0.1377], ["O", 0.4703, 0.8513, 0.5689], ["Hf", 0.531, 0.7601, 0.1882], ["Al", 0.9673, 0.4567, 0.0471], ["O", 0.5478, 0.6937, 0.4302], ["O", 0.4091, 0.2525, 0.8084], ["Al", 0.7252, 0.4355, 0.6669], ["Hf", 0.548, 0.8767, 0.7319], ["O", 0.0791, 0.1778, 0.0136], ["O", 0.2502, 0.2876, 0.3132], ["O", 0.8966, 0.3216, 0.9737], ["O", 0.2926, 0.6516, 0.6219], ["O", 0.7754, 0.0469, 0.3729], ["O", 0.0019, 0.9884, 0.4452], ["O", 0.0309, 0.9744, 0.9191], ["O", 0.4748, 0.5834, 0.2034], ["Hf", 0.2675, 0.2598, 0.6931], ["Hf", 0.7119, 0.6203, 0.4157], ["O", 0.6924, 0.6559, 0.227], ["O", 0.954, 0.7769, 0.5528], ["O", 0.2539, 0.4717, 0.1562], ["Hf", 0.8159, 0.091, 0.1971], ["Hf", 0.5212, 0.606, 0.8746], ["O", 0.0947, 0.9471, 0.6685], ["Hf", 0.7478, 0.2201, 0.4427], ["O", 0.0583, 0.2834, 0.781], ["O", 0.6564, 0.5791, 0.9967], ["O", 0.5865, 0.3678, 0.029], ["Hf", 0.2233, 0.5017, 0.5552], ["Al", 0.1065, 0.0274, 0.0632], ["O", 0.8199, 0.7544, 0.8801], ["O", 0.2085, 0.8125, 0.8022], ["Al", 0.5257, 0.275, 0.9147], ["Hf", 0.3918, 0.2437, 0.4089], ["Hf", 0.135, 0.7631, 0.641], ["Hf", 0.8, 0.6779, 0.0527], ["O", 0.3362, 0.356, 0.5468], ["Hf", 0.8822, 0.4214, 0.2881], ["O", 0.4349, 0.741, 0.7947], ["O", 0.6681, 0.2512, 0.8478], ["Hf", 0.9704, 0.2833, 0.6107], ["Hf", 0.3404, 0.8123, 0.9339], ["Al", 0.1541, 0.9648, 0.8168], ["O", 0.0271, 0.7866, 0.3026], ["Hf", 0.0706, 0.7376, 0.1256], ["O", 0.855, 0.8989, 0.71], ["O", 0.0513, 0.44, 0.5932], ["O", 0.6347, 0.0775, 0.176], ["O", 0.8771, 0.1199, 0.8162], ["O", 0.5752, 0.9042, 0.332], ["O", 0.362, 0.7955, 0.2933], ["O", 0.8649, 0.3994, 0.7364], ["O", 0.8478, 0.1325, 0.5805], ["O", 0.1203, 0.6386, 0.4881], ["O", 0.4578, 0.9472, 0.8775], ["O", 0.3818, 0.517, 0.9177], ["O", 0.4498, 0.9194, 0.1107], ["O", 0.1054, 0.4741, 0.9597], ["Hf", 0.725, 0.1302, 0.7263], ["O", 0.4716, 0.3731, 0.2843], ["O", 0.2365, 0.8528, 0.5162], ["Hf", 0.854, 0.9451, 0.5313], ["Hf", 0.1793, 0.0306, 0.5278], ["O", 0.6727, 0.9883, 0.8373], ["O", 0.4676, 0.7158, 0.0187], ["O", 0.2399, 0.9683, 0.9632], ["O", 0.9889, 0.0402, 0.1921], ["O", 0.6695, 0.8272, 0.0729], ["O", 0.6922, 0.2929, 0.606], ["O", 0.0197, 0.3727, 0.1807], ["O", 0.2298, 0.1052, 0.7888], ["O", 0.7994, 0.2529, 0.2613], ["O", 0.5767, 0.1862, 0.4116], ["O", 0.194, 0.0143, 0.3502], ["Al", 0.9938, 0.6922, 0.4232], ["Hf", 0.7433, 0.4143, 0.9326], ["O", 0.2473, 0.1087, 0.1294], ["O", 0.657, 0.9853, 0.6001], ["O", 0.7557, 0.5698, 0.5888], ["O", 0.897, 0.3304, 0.4483], ["Hf", 0.1848, 0.289, 0.1479], ["O", 0.2187, 0.4386, 0.7321], ["Hf", 0.0397, 0.4749, 0.7859], ["Al", 0.2531, 0.5246, 0.0056], ["Hf", 0.8603, 0.9314, 0.8987], ["Al", 0.9791, 0.212, 0.8985], ["O", 0.8917, 0.585, 0.3748], ["O", 0.7492, 0.7997, 0.4798], ["O", 0.6518, 0.7371, 0.7311], ["O", 0.2878, 0.3, 0.005], ["Al", 0.3622, 0.4896, 0.2683], ["O", 0.1163, 0.1968, 0.5747], ["O", 0.325, 0.5572, 0.4042], ["Hf", 0.6072, 0.4635, 0.1866], ["Hf", 0.3178, 0.9636, 0.2283], ["O", 0.9299, 0.8159, 0.0583]]}, "structure_after_r2scan": {"lattice_angstrom": [[11.322, 0.069, 0.144], [0.069, 11.177, -0.091], [0.144, -0.091, 11.127]], "sites_fractional": [["Al", 0.5998, 0.8605, 0.4822], ["O", 0.2146, 0.6826, 0.0195], ["O", 0.7897, 0.0353, 0.0284], ["O", 0.6964, 0.4492, 0.3549], ["O", 0.8849, 0.5361, 0.9291], ["O", 0.1545, 0.8983, 0.1577], ["Al", 0.5623, 0.0586, 0.3146], ["Al", 0.0605, 0.9468, 0.3021], ["O", 0.0063, 0.6465, 0.7332], ["Hf", 0.5995, 0.9951, 0.0204], ["O", 0.792, 0.4517, 0.1304], ["O", 0.3303, 0.1316, 0.5488], ["Hf", 0.33, 0.1262, 0.9439], ["Hf", 0.8292, 0.7166, 0.7004], ["O", 0.4105, 0.0877, 0.3095], ["O", 0.4977, 0.1469, 0.9969], ["O", 0.6377, 0.4794, 0.7921], ["Hf", 0.3672, 0.7296, 0.4683], ["O", 0.961, 0.6006, 0.1323], ["O", 0.4695, 0.8521, 0.5739], ["Hf", 0.5324, 0.7615, 0.1893], ["Al", 0.9662, 0.4545, 0.0486], ["O", 0.5477, 0.6938, 0.432], ["O", 0.4141, 0.2464, 0.8042], ["Al", 0.7253, 0.435, 0.6661], ["Hf", 0.5457, 0.8781, 0.7363], ["O", 0.0813, 0.181, 0.0158], ["O", 0.2535, 0.2924, 0.3091], ["O", 0.8967, 0.319, 0.9751], ["O", 0.2854, 0.6513, 0.6204], ["O", 0.7797, 0.0429, 0.3754], ["O", 0.0035, 0.9881, 0.4477], ["O", 0.0297, 0.982, 0.9198], ["O", 0.4757, 0.5856, 0.2013], ["Hf", 0.272, 0.2587, 0.6931], ["Hf", 0.7111, 0.6223, 0.4173], ["O", 0.6915, 0.6569, 0.2286], ["O", 0.9519, 0.7763, 0.55], ["O", 0.257, 0.473, 0.1519], ["Hf", 0.8169, 0.0869, 0.2001], ["Hf", 0.5268, 0.6104, 0.8759], ["O", 0.0912, 0.9484, 0.6693], ["Hf", 0.745, 0.2178, 0.446], ["O", 0.0538, 0.2815, 0.7809], ["O", 0.6604, 0.5807, 0.9989], ["O", 0.587, 0.3707, 0.0311], ["Hf", 0.2204, 0.5, 0.5542], ["Al", 0.108, 0.0301, 0.0641], ["O", 0.824, 0.753, 0.8792], ["O", 0.2036, 0.8115, 0.799], ["Al", 0.5217, 0.2802, 0.9172], ["Hf", 0.3927, 0.2487, 0.4043], ["Hf", 0.1298, 0.7624, 0.6382], ["Hf", 0.8015, 0.6793, 0.052], ["O", 0.3379, 0.3571, 0.5466], ["Hf", 0.8801, 0.4172, 0.2914], ["O", 0.4327, 0.7392, 0.792], ["O", 0.6663, 0.2532, 0.85], ["Hf", 0.971, 0.2811, 0.6101], ["Hf", 0.3334, 0.8069, 0.929], ["Al", 0.1529, 0.9657, 0.8152], ["O", 0.0263, 0.7867, 0.3003], ["Hf", 0.0684, 0.7388, 0.1207], ["O", 0.8508, 0.8993, 0.7097], ["O", 0.0491, 0.438, 0.5943], ["O", 0.6365, 0.0802, 0.1799], ["O", 0.8744, 0.1189, 0.8192], ["O", 0.5776, 0.9054, 0.3354], ["O", 0.366, 0.7984, 0.2948], ["O", 0.8608, 0.3955, 0.7358], ["O", 0.8456, 0.1318, 0.5833], ["O", 0.1165, 0.6345, 0.4846], ["O", 0.4491, 0.9515, 0.8787], ["O", 0.3884, 0.5171, 0.9147], ["O", 0.4569, 0.926, 0.1167], ["O", 0.1069, 0.4686, 0.9603], ["Hf", 0.7243, 0.1289, 0.7316], ["O", 0.4734, 0.3759, 0.2831], ["O", 0.2362, 0.8512, 0.5146], ["Hf", 0.8544, 0.9444, 0.5302], ["Hf", 0.1812, 0.0307, 0.5292], ["O", 0.6703, 0.9877, 0.8405], ["O", 0.4667, 0.7225, 0.018], ["O", 0.2367, 0.966, 0.9608], ["O", 0.9908, 0.0402, 0.1932], ["O", 0.6717, 0.8274, 0.0737], ["O", 0.6875, 0.2933, 0.607], ["O", 0.0208, 0.3753, 0.1825], ["O", 0.2324, 0.1027, 0.7859], ["O", 0.7992, 0.2499, 0.2624], ["O", 0.5756, 0.186, 0.4111], ["O", 0.1928, 0.0163, 0.3505], ["Al", 0.9933, 0.6894, 0.4193], ["Hf", 0.7455, 0.4115, 0.9326], ["O", 0.2492, 0.1083, 0.1268], ["O", 0.6535, 0.9843, 0.601], ["O", 0.7556, 0.5701, 0.5902], ["O", 0.8927, 0.3278, 0.4507], ["Hf", 0.1877, 0.2918, 0.1431], ["O", 0.2147, 0.4378, 0.7315], ["Hf", 0.0335, 0.4741, 0.7882], ["Al", 0.2548, 0.5196, 0.9987], ["Hf", 0.8625, 0.9317, 0.8981], ["Al", 0.9805, 0.2068, 0.9001], ["O", 0.8902, 0.5851, 0.3721], ["O", 0.7473, 0.7992, 0.4829], ["O", 0.6501, 0.7368, 0.7424], ["O", 0.296, 0.2959, 0.0005], ["Al", 0.3633, 0.491, 0.2636], ["O", 0.1188, 0.1979, 0.5736], ["O", 0.3254, 0.558, 0.4027], ["Hf", 0.6101, 0.4668, 0.188], ["Hf", 0.3169, 0.964, 0.2274], ["O", 0.9306, 0.8191, 0.0558]]}, "run_times": ["r²SCAN and HSE06 on the channel in our DFT code, 2 runs (3 to 12 atoms): 24 to 45 s each on 16 vCPUs (AMD EPYC, Intel Xeon).", "melt, quench and vibrations of the glass with PET-MAD, 6 runs (114 atoms): 2,317 to 2,909 s each on 4 vCPUs (AMD EPYC).", "r²SCAN relaxation of the glass in our DFT code, 6 runs (114 atoms): 196 to 564 s each on 16 vCPUs (AMD EPYC, Intel Xeon).", "levels of the glass in our DFT code, once with HSE06 and twice with dielectric-dependent PBE0, 6 runs (114 atoms): 466 to 752 s each on 16 vCPUs (AMD EPYC).", "melt and quench of the film with PET-MAD, 16 runs (143 atoms): 2,256 to 2,747 s each on 4 vCPUs (AMD EPYC).", "relaxation of the sheet on the film with PET-MAD and D3, 16 runs (179 atoms): 626 to 831 s each on 4 vCPUs (AMD EPYC).", "r²SCAN+rVV10 relaxation of the stack in our DFT code, 16 runs (179 atoms): 113 to 204 s each on 16 vCPUs (AMD EPYC, Intel Xeon)."]}